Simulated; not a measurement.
{"formula": "Ti3NbS6", "space_group": "R-3", "property": "electric field gradients and quadrupole couplings", "method": {"name": "r²SCAN", "program": "dft", "known_error": "In our tests on 74 crystals, none a known magnet or with a U, 83 quadrupole couplings lay typically 10% from the measured ones, but small ones can be far off, and in four salts with nearly degenerate d orbitals Fe's Mössbauer splittings were mostly 1.6 to 3 times too large."}, "notes": ["The gradients are for atoms at rest. Vzz is the tensor's principal value of largest size. A coupling is the size of eQVzz/h, for the isotope's tabulated quadrupole moment Q (Stone, IAEA, INDC(NDS)-0833, 2021). A site's number counts its element's sites in the structure's order.", "The gradients are those of the magnetic state, whose order, uneven filling of the orbitals or slight distortion can give a site a gradient or an asymmetry that the structure's symmetry forbids. Where it makes a site's atoms differ, the largest is given. An NQR line leaves out the hyperfine field of that order, which would split it.", "The remaining notes are on the crystal's structure and ground state.", "r²SCAN can give a metal moments that are too large, or that the real one lacks, and can choose the wrong order."], "caution": "Some of these results are doubtful; see the notes after them.", "values": {"sites": {"Ti1": {"Vzz_1e21_V_per_m2": -2.28, "asymmetry": 0.0, "isotope": "49Ti", "quadrupole_coupling_size_MHz": 13.6, "highest_NQR_line_MHz": 2.92}, "Ti2": {"Vzz_1e21_V_per_m2": -4.33, "asymmetry": 0.0, "isotope": "49Ti", "quadrupole_coupling_size_MHz": 25.8, "highest_NQR_line_MHz": 5.54}, "Nb": {"Vzz_1e21_V_per_m2": -6.25, "asymmetry": 0.0, "Vzz_axis": "along c", "isotope": "93Nb", "quadrupole_coupling_size_MHz": 48.3, "highest_NQR_line_MHz": 8.06}, "S": {"Vzz_1e21_V_per_m2": -1.4, "asymmetry": 0.79, "isotope": "33S", "quadrupole_coupling_size_MHz": 2.34, "highest_NQR_line_MHz": 1.29}}}, "structure": {"cell": {"a": 5.984, "c": 17.544}, "sites": [["Ti", "3a", 0, 0, 0], ["Ti", "6c", 0, 0, 0.3336], ["Nb", "3b", 0, 0, 0.5], ["S", "18f", 0.0015, 0.3378, 0.5846]], "relaxed_in": "r²SCAN", "starting_structure": "a calculated one from the Open Quantum Materials Database"}, "ground_state": {"method": "r²SCAN", "program": "dft", "energy_above_hull_meV_per_atom": 87, "magnetic_order": "antiferromagnetic", "kind_of_order_is_decided_in_this_method": false}, "notes_on_the_results": {"notes": ["By Löwdin's projections, Nb's d orbitals hold 4.08 electrons, and dxy + dx²−y² − (dxz + dyz)/2 − dz² is −0.20, with z along the axis of Vzz. These counts move charge from anions to cations, so they compare only between sites with like neighbours, and to about 0.03 electron. A positive imbalance makes Vzz more positive, but uneven p orbitals, which aren't counted, often outweigh it.", "At Ti1, Ti2 and S, a coarser mesh of k-points may change the gradient by up to a quarter, or by 0.04 × 10²¹ V/m² where it is small.", "The remaining notes are on the crystal's structure and ground state.", "The magnetic order is undecided, since the lowest states are too close to rank with confidence."]}, "run_times": {"this_property": ["r²SCAN single point with electric field gradients, 2 runs (20 atoms, spin-polarised): 34 s (324 k-points) and 76 s (578 k-points) on 16 vCPUs (AMD EPYC).", "r²SCAN single point (20 atoms, 392 k-points, spin-polarised): 1.7 min on 16 vCPUs (Intel Xeon).", "Together these used 57 vCPU-minutes."]}}